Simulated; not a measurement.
{"formula": "LaNi2GeP", "space_group": "I4mm", "property": "electric field gradients and quadrupole couplings", "method": {"name": "r²SCAN", "program": "our DFT code", "known_error": "In our tests on 74 crystals, 83 quadrupole couplings of various elements lay typically 10% from the measured ones, and within 25% four times in five, though small ones can be far off."}, "notes": ["The gradients are for atoms at rest. Vzz is the tensor's principal value of largest size. A coupling is the size of eQVzz/h, for the isotope's tabulated quadrupole moment Q (Stone, IAEA, INDC(NDS)-0833, 2021).", "The gradient at Ni is less sure than the known error says. In our repeats of gradients over 0.3 × 10²¹ V/m² that passed our other checks, our DFT code's and VASP's sizes differed by over a quarter at 17 of 48 sites of Ni and 12 of 44 of Ir, against 4% of all others."], "caution": "Some of these results are doubtful; see the notes after them.", "values": {"sites": {"La": {"Vzz_1e21_V_per_m2": -1.06, "asymmetry": 0.0, "Vzz_axis": "along c", "isotope": "139La", "quadrupole_coupling_size_MHz": 5.29, "highest_NQR_line_MHz": 1.13}, "Ni": {"Vzz_1e21_V_per_m2": -1.14, "asymmetry": 0.92, "isotope": "61Ni", "quadrupole_coupling_size_MHz": 4.47, "highest_NQR_line_MHz": 2.53}, "Ge": {"Vzz_1e21_V_per_m2": 11.5, "asymmetry": 0.0, "isotope": "73Ge", "quadrupole_coupling_size_MHz": 54.6, "highest_NQR_line_MHz": 9.09}, "P": {"Vzz_1e21_V_per_m2": 5.59, "asymmetry": 0.0}}}, "structure": {"cell": {"a": 4.075, "c": 9.839}, "sites": [["La", "2a", 0, 0, 0], ["Ni", "4b", 0, 0.5, 0.2416], ["Ge", "2a", 0, 0, 0.3652], ["P", "2a", 0, 0, 0.636]], "relaxed_in": "r²SCAN", "starting_structure": "a calculated one from the Materials Project"}, "ground_state": {"method": "r²SCAN", "program": "our DFT code", "energy_above_hull_meV_per_atom": 30, "magnetic_order": "none"}, "notes_on_the_results": {"notes": ["At Ni, Ge and P, a coarser mesh of k-points may change the gradient by up to a quarter, or by 0.04 × 10²¹ V/m² where it is small.", "Where the asymmetry is near 1, Vzz's sign and axis say little.", "The remaining notes are on the crystal's structure and ground state.", "The crystal lies 30 meV per atom above another structure of this formula, one from OQMD in space group P4/nmm."]}, "run_times": {"this_property": ["Our DFT code, r²SCAN single point with electric field gradients, 2 runs (5 atoms): 33 s (2,304 k-points) and 53 s (4,800 k-points) on 4 vCPUs (AMD EPYC)."]}}